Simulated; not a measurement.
{"formula": "NbVO4", "space_group": "Cmm2", "property": "orbital make-up of the electronic states", "method": {"name": "r²SCAN+U (U = 1 eV on V), with Löwdin's projections of the states", "program": "our DFT code", "known_error": "In our tests on eleven compounds of Cr to Ni, VASP's U, which acts on other orbitals than our DFT code's, gave the d states 1 to 9 points more of the valence edge, in one made the lowest empty state another band's, and moved the d states' centre up by up to 0.4 eV and the anion's p down by up to 0.6 in the five where those were compared, while another choice of orbitals often changes a share by 10 to 60% of itself."}, "notes": ["Our DFT code projects the states on free atoms' orbitals, made orthogonal by Löwdin's method, and our own script averages over energy, so counts and shares are approximate.", "A shell's centre is the mean energy of the middle 80% of its filled states, over all its element's atoms, and its marks are the means around their 10% and 90% points. Its count includes its share of the bonds, so a formally empty shell has one too.", "What a shell has below the lowest energy that is counted, as in the 2s bands of N, O and F, is left out, so its count can be short.", "Energies are from the valence-band top, and states are counted down to −12 eV. A shell may have gaps between its marks, so its centre is a mean and needn't be a level. Weight in a distant band can pull a mark far out, and the centre too.", "The U lowers the filled states of the shell that it acts on and raises the empty ones, so these figures depend on its size.", "The shares of the highest filled and the lowest empty state are means over any states that are degenerate with them. Those within 0.3 eV can differ, since a flatter band nearby can outweigh that state.", "The rest of the states lies in shells that aren't named, such as most elements' outer s, or in no orbital, as between the atoms. Most metals' empty p shells aren't projected on, so their neighbours' counts and shares take in part of that weight.", "The remaining notes are on the crystal's structure and ground state.", "In our tests on oxides, the gap in r²SCAN with a U missed measured ones by 0.5 eV on average, and was about as often too wide as too narrow.", "r²SCAN+U can choose the wrong magnetic order, or give one to a crystal that really has none."], "caution": "The crystal's structure or ground state is in some doubt; see the notes after the results.", "values": {"filled_shells": {"Nb 4d": {"electrons_per_atom": 2.5, "centre_eV": -5.7, "lower_mark_eV": -7.0, "upper_mark_eV": -3.0}, "V 3d": {"electrons_per_atom": 3.0, "centre_eV": -2.4, "lower_mark_eV": -6.1, "upper_mark_eV": -0.2}, "O 2p": {"electrons_per_atom": 4.9, "centre_eV": -4.36, "lower_mark_eV": -6.5, "upper_mark_eV": -2.5}}, "shares_within_0.3_eV_of_the_valence_band_top_percent": {"V 3d": 67, "O 2p": 24, "Nb 4d": 8, "the rest": 2}, "shares_within_0.3_eV_of_the_conduction_band_bottom_percent": {"Nb 4d": 64, "O 2p": 16, "V 3d": 13, "the rest": 6}, "shares_of_the_highest_filled_state_percent": {"V 3d": 58, "O 2p": 30, "Nb 4d": 11, "the rest": 1}, "shares_of_the_lowest_empty_state_percent": {"Nb 4d": 65, "V 3d": 16, "O 2p": 12, "the rest": 7}}, "structure": {"cell": {"a": 6.504, "b": 6.677, "c": 3.077}, "sites": [["Nb", "2a", 0, 0, 0], ["V", "2b", 0, 0.5, 0.4561], ["O", "4d", 0.3003, 0, 0.9463], ["O", "4e", 0, 0.1953, 0.4558]], "relaxed_in": "r²SCAN+U (U = 1 eV on V)", "starting_structure": "a calculated one from the Materials Project"}, "ground_state": {"method": "r²SCAN+U", "program": "our DFT code", "energy_above_hull_meV_per_atom": 34, "magnetic_order": "antiferromagnetic"}, "notes_on_the_results": {"notes": ["The remaining notes are on the crystal's structure and ground state.", "The crystal lies 34 meV per atom above another structure of this formula, one from OQMD in space group C2/m.", "The electrons with a U may settle in several states, and this is the lowest that a search found in this cell."]}, "run_times": {"this_property": ["Our DFT code, r²SCAN+U single point with density of states (12 atoms, 280 k-points, 1,296-point k-mesh for the density of states, spin-polarised): 30 s on 16 vCPUs (AMD EPYC)."]}}